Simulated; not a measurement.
{"series": "Single H atoms in oxygen vacancies in amorphous In–Ga–Zn oxides in which Zn is 1/2 of the cations", "what_changes": "how much of the rest is Ga, in place of In, and the rate of cooling where the members' names differ in it", "about": "These values are gathered from the members' own records, and the series may have further members that aren't given here. A pair of members is compared in the methods that have both. The methods disagree on it if two put it in opposite orders, each by more than any stated margin, and it's otherwise too close to tell if one is within that margin. Signs are counted likewise. A percentage is null where the mean size is within the margin. Agreement between methods doesn't show that they're right.", "quantities": [{"quantity": "the share of sites that aren't at charge +1 with the Fermi level at the conduction edge, before any hop, in %", "methods_and_checks": ["Plane-wave PAW DFT, in periodic amorphous cells of about 72 metal atoms that a learned potential quenched and r²SCAN relaxed. r²SCAN found the structures, and the hybrids are single points there. DD-PBE0 has 1/ε∞ of exact exchange, and HISS is a double range-separated hybrid. \"HSE06, relaxed\" is no single point, but has each structure converged again in HSE06. At each charge DFT relaxed starting structures about the site, and for a full shell that stayed there a learned potential proposed more. The lowest form at the site was taken, which needn't be the lowest in the cell. Where hops were searched, it then settled, step by step, into any lower minimum that it reaches with its electrons kept, either over less than 0.2 eV or, if that minimum is no hop away, by a way no higher than its lowest hop. Values are for the settled form unless they say otherwise. Only forms with the H on metal were searched, and a hydroxyl beside trapped electrons may lie lower. Further electrons count as the defect's if a metal within 4.2 Å of the H has a good share of them, so their trap may be a new bond beside it. Some starts at −1 moved metals or an O by 1 to 3 Å to make room for one, and how fast such a form arises is unknown. The learned potential followed up only the first round of those starts, and only where that gave a new or lower form. A formation energy has the Fermi level at the conduction edge, counts O from ½O₂ and H from ½H₂ at rest, and has Kumagai and Oba's correction for a charge's images. A level (q/q′) is the Fermi level at which those charges tie. Levels are counted from the same method's conduction edge in the perfect cell, with its atoms at rest, so a negative one is in the gap and a positive one in the band. A site that traps nothing in r²SCAN counts as a donor in the hybrids too, in which no search was made. From each method's conduction edge, 29 levels lay on average 0.57 eV higher in r²SCAN than in the RPA with G₀W₀'s edge, and 0.40 higher in HSE06 (19 and 14% of G₀W₀'s gap). DD-PBE0's and HISS's differed from the RPA's by 2 and 5% of it (root mean squares), though their gaps are 17% wider. In a larger sample r²SCAN's offset from the RPA was about 60% greater in Ga₂O₃ than in In-rich films, and HSE06's 35% (from seven and eight levels), so both probably understate a fall in levels with Ga. Shallow forms may ionise in a larger cell, and are commonest in films with little Ga. We found no measured thermodynamic level or formation energy of this defect in an amorphous film, so those and their trends with composition are unchecked. In crystalline ZnO, r²SCAN makes H on an O site a shallow donor, as is observed. Five of hydrogen's harmonic wavenumbers in crystalline ZnO and In₂O₃ were 5.3% from measured ones in r²SCAN (root mean square, with the stretches' anharmonicity taken out), which just misses our bar of 5%. This defect's two were 8% low and 5% high. HSE06's gap of amorphous InGaZnO₄ is 21% under measured ones, and DD-PBE0's and HISS's are 8 to 9% over."], "members": [{"member": "In:Ga:Zn = 1:0:1, cooled at 10 K/ps", "note": "Of 21 sites.", "r²SCAN": 0.0, "HSE06": 0.0, "DD-PBE0": 0.0, "HISS": 0.0}, {"member": "In:Ga:Zn = 5:1:6, cooled at 10 K/ps", "note": "Of 21 sites.", "r²SCAN": 0.0, "HSE06": 0.0, "DD-PBE0": 5.0, "HISS": 5.0}, {"member": "In:Ga:Zn = 2:1:3, cooled at 10 K/ps", "note": "Of 21 sites.", "r²SCAN": 0.0, "HSE06": 0.0, "DD-PBE0": 5.0, "HISS": 5.0}, {"member": "In:Ga:Zn = 1:1:2, cooled at 30 K/ps", "note": "Of 24 sites.", "r²SCAN": 0.0, "HSE06": 0.0, "DD-PBE0": 29.0, "HISS": 17.0}, {"member": "In:Ga:Zn = 0:1:1, cooled at 10 K/ps", "note": "Of 24 sites.", "r²SCAN": 4.0, "HSE06": 25.0, "DD-PBE0": 92.0, "HISS": 79.0}], "agreement": {"margin": 15.0, "all methods": {"on_each_member's_sign": {"agree": 0, "disagree": 0, "too_close_to_tell": 5}, "on_each_pair's_order": {"agree": 0, "disagree": 0, "too_close_to_tell": 10}}, "HSE06 against r²SCAN": {"on_each_member's_sign": {"agree": 0, "disagree": 0, "too_close_to_tell": 5}, "on_each_pair's_order": {"agree": 0, "disagree": 0, "too_close_to_tell": 10}, "mean_difference": 4.2, "mean_absolute_difference_as_percent_of_the_mean_size": null, "mean_absolute_difference_in_changes_between_members_as_percent_of_their_mean_size": null}, "DD-PBE0 against r²SCAN": {"on_each_member's_sign": {"agree": 0, "disagree": 0, "too_close_to_tell": 5}, "on_each_pair's_order": {"agree": 0, "disagree": 0, "too_close_to_tell": 10}, "mean_difference": 25.4, "mean_absolute_difference_as_percent_of_the_mean_size": null, "mean_absolute_difference_in_changes_between_members_as_percent_of_their_mean_size": null}, "HISS against r²SCAN": {"on_each_member's_sign": {"agree": 0, "disagree": 0, "too_close_to_tell": 5}, "on_each_pair's_order": {"agree": 0, "disagree": 0, "too_close_to_tell": 10}, "mean_difference": 20.4, "mean_absolute_difference_as_percent_of_the_mean_size": null, "mean_absolute_difference_in_changes_between_members_as_percent_of_their_mean_size": null}}}, {"quantity": "the mean over sites of the level (+1/−1) from the conduction edge, in eV", "methods_and_checks": ["Plane-wave PAW DFT, in periodic amorphous cells of about 72 metal atoms that a learned potential quenched and r²SCAN relaxed. r²SCAN found the structures, and the hybrids are single points there. DD-PBE0 has 1/ε∞ of exact exchange, and HISS is a double range-separated hybrid. \"HSE06, relaxed\" is no single point, but has each structure converged again in HSE06. At each charge DFT relaxed starting structures about the site, and for a full shell that stayed there a learned potential proposed more. The lowest form at the site was taken, which needn't be the lowest in the cell. Where hops were searched, it then settled, step by step, into any lower minimum that it reaches with its electrons kept, either over less than 0.2 eV or, if that minimum is no hop away, by a way no higher than its lowest hop. Values are for the settled form unless they say otherwise. Only forms with the H on metal were searched, and a hydroxyl beside trapped electrons may lie lower. Further electrons count as the defect's if a metal within 4.2 Å of the H has a good share of them, so their trap may be a new bond beside it. Some starts at −1 moved metals or an O by 1 to 3 Å to make room for one, and how fast such a form arises is unknown. The learned potential followed up only the first round of those starts, and only where that gave a new or lower form. A formation energy has the Fermi level at the conduction edge, counts O from ½O₂ and H from ½H₂ at rest, and has Kumagai and Oba's correction for a charge's images. A level (q/q′) is the Fermi level at which those charges tie. Levels are counted from the same method's conduction edge in the perfect cell, with its atoms at rest, so a negative one is in the gap and a positive one in the band. A site that has no such form, as one that traps nothing, has no value. Two sites of a cell that give the same values, as where they lead to one form, count once. The methods share their sites, so they can agree on a difference that is only the sites' scatter, and the margin is only about one standard error of a difference. From each method's conduction edge, 29 levels lay on average 0.57 eV higher in r²SCAN than in the RPA with G₀W₀'s edge, and 0.40 higher in HSE06 (19 and 14% of G₀W₀'s gap). DD-PBE0's and HISS's differed from the RPA's by 2 and 5% of it (root mean squares), though their gaps are 17% wider. In a larger sample r²SCAN's offset from the RPA was about 60% greater in Ga₂O₃ than in In-rich films, and HSE06's 35% (from seven and eight levels), so both probably understate a fall in levels with Ga. Shallow forms may ionise in a larger cell, and are commonest in films with little Ga. We found no measured thermodynamic level or formation energy of this defect in an amorphous film, so those and their trends with composition are unchecked. In crystalline ZnO, r²SCAN makes H on an O site a shallow donor, as is observed. Five of hydrogen's harmonic wavenumbers in crystalline ZnO and In₂O₃ were 5.3% from measured ones in r²SCAN (root mean square, with the stretches' anharmonicity taken out), which just misses our bar of 5%. This defect's two were 8% low and 5% high. HSE06's gap of amorphous InGaZnO₄ is 21% under measured ones, and DD-PBE0's and HISS's are 8 to 9% over."], "members": [{"member": "In:Ga:Zn = 1:0:1, cooled at 10 K/ps", "note": "Over 17 of 21 sites, with a standard error of about 0.09. At 13 of those 17 sites it rests on a form that is shallow in r²SCAN, with a filled level over the conduction edge or within 0.3 eV of it, and half or more of such forms ionised in a larger cell.", "r²SCAN": 1.19, "HSE06": 1.02, "DD-PBE0": 0.73, "HISS": 0.73, "HSE06, relaxed": 0.97}, {"member": "In:Ga:Zn = 5:1:6, cooled at 10 K/ps", "note": "Over 18 of 21 sites, with a standard error of about 0.06. At 3 of the film's sites the form at charge −1 lies over 1 eV above another trap that its search found, and such sites raise the mean. At 15 of those 18 sites it rests on a form that is shallow in r²SCAN, with a filled level over the conduction edge or within 0.3 eV of it, and half or more of such forms ionised in a larger cell.", "r²SCAN": 1.05, "HSE06": 0.88, "DD-PBE0": 0.56, "HISS": 0.61, "HSE06, relaxed": 0.84}, {"member": "In:Ga:Zn = 2:1:3, cooled at 10 K/ps", "note": "Over 17 of 21 sites, with a standard error of about 0.07. At 13 of those 17 sites it rests on a form that is shallow in r²SCAN, with a filled level over the conduction edge or within 0.3 eV of it, and half or more of such forms ionised in a larger cell.", "r²SCAN": 0.98, "HSE06": 0.81, "DD-PBE0": 0.47, "HISS": 0.52, "HSE06, relaxed": 0.77}, {"member": "In:Ga:Zn = 1:1:2, cooled at 30 K/ps", "note": "Over 22 of 24 sites, with a standard error of about 0.05. At 1 of the film's sites the form at charge −1 lies over 1 eV above another trap that its search found, and such sites raise the mean. At 10 of those 22 sites it rests on a form that is shallow in r²SCAN, with a filled level over the conduction edge or within 0.3 eV of it, and half or more of such forms ionised in a larger cell.", "r²SCAN": 0.73, "HSE06": 0.52, "DD-PBE0": 0.12, "HISS": 0.25, "HSE06, relaxed": 0.49}, {"member": "In:Ga:Zn = 0:1:1, cooled at 10 K/ps", "note": "Over 23 of 24 sites, with a standard error of about 0.04. At 1 of those 23 sites it rests on a form that is shallow in r²SCAN, with a filled level over the conduction edge or within 0.3 eV of it, and half or more of such forms ionised in a larger cell.", "r²SCAN": 0.36, "HSE06": 0.1, "DD-PBE0": -0.4, "HISS": -0.21, "HSE06, relaxed": 0.08}], "agreement": {"margin": 0.12, "all methods": {"on_each_member's_sign": {"agree": 3, "disagree": 1, "too_close_to_tell": 1}, "on_each_pair's_order": {"agree": 8, "disagree": 0, "too_close_to_tell": 2}}, "HSE06 against r²SCAN": {"on_each_member's_sign": {"agree": 4, "disagree": 0, "too_close_to_tell": 1}, "on_each_pair's_order": {"agree": 9, "disagree": 0, "too_close_to_tell": 1}, "mean_difference": -0.196, "mean_absolute_difference_as_percent_of_the_mean_size": 22.7, "mean_absolute_difference_in_changes_between_members_as_percent_of_their_mean_size": 11.1}, "DD-PBE0 against r²SCAN": {"on_each_member's_sign": {"agree": 3, "disagree": 1, "too_close_to_tell": 1}, "on_each_pair's_order": {"agree": 9, "disagree": 0, "too_close_to_tell": 1}, "mean_difference": -0.566, "mean_absolute_difference_as_percent_of_the_mean_size": 65.7, "mean_absolute_difference_in_changes_between_members_as_percent_of_their_mean_size": 36.4}, "HISS against r²SCAN": {"on_each_member's_sign": {"agree": 4, "disagree": 1}, "on_each_pair's_order": {"agree": 8, "disagree": 0, "too_close_to_tell": 2}, "mean_difference": -0.482, "mean_absolute_difference_as_percent_of_the_mean_size": 55.9, "mean_absolute_difference_in_changes_between_members_as_percent_of_their_mean_size": 14.1}, "HSE06, relaxed against r²SCAN": {"on_each_member's_sign": {"agree": 4, "disagree": 0, "too_close_to_tell": 1}, "on_each_pair's_order": {"agree": 9, "disagree": 0, "too_close_to_tell": 1}, "mean_difference": -0.232, "mean_absolute_difference_as_percent_of_the_mean_size": 26.9, "mean_absolute_difference_in_changes_between_members_as_percent_of_their_mean_size": 8.6}}}, {"quantity": "the mean over sites of the level (+1/−1) from the conduction edge once each charge has made the most downhill of its lowest few hops, if any, in eV", "methods_and_checks": ["Plane-wave PAW DFT, in periodic amorphous cells of about 72 metal atoms that a learned potential quenched and r²SCAN relaxed. r²SCAN found the structures, and the hybrids are single points there. DD-PBE0 has 1/ε∞ of exact exchange, and HISS is a double range-separated hybrid. \"HSE06, relaxed\" is no single point, but has each structure converged again in HSE06. At each charge DFT relaxed starting structures about the site, and for a full shell that stayed there a learned potential proposed more. The lowest form at the site was taken, which needn't be the lowest in the cell. Where hops were searched, it then settled, step by step, into any lower minimum that it reaches with its electrons kept, either over less than 0.2 eV or, if that minimum is no hop away, by a way no higher than its lowest hop. Values are for the settled form unless they say otherwise. Only forms with the H on metal were searched, and a hydroxyl beside trapped electrons may lie lower. Further electrons count as the defect's if a metal within 4.2 Å of the H has a good share of them, so their trap may be a new bond beside it. Some starts at −1 moved metals or an O by 1 to 3 Å to make room for one, and how fast such a form arises is unknown. The learned potential followed up only the first round of those starts, and only where that gave a new or lower form. A formation energy has the Fermi level at the conduction edge, counts O from ½O₂ and H from ½H₂ at rest, and has Kumagai and Oba's correction for a charge's images. A level (q/q′) is the Fermi level at which those charges tie. Levels are counted from the same method's conduction edge in the perfect cell, with its atoms at rest, so a negative one is in the gap and a positive one in the band. A site that has no such form, as one that traps nothing, has no value. Two sites of a cell that give the same values, as where they lead to one form, count once. The methods share their sites, so they can agree on a difference that is only the sites' scatter, and the margin is only about one standard error of a difference. From each method's conduction edge, 29 levels lay on average 0.57 eV higher in r²SCAN than in the RPA with G₀W₀'s edge, and 0.40 higher in HSE06 (19 and 14% of G₀W₀'s gap). DD-PBE0's and HISS's differed from the RPA's by 2 and 5% of it (root mean squares), though their gaps are 17% wider. In a larger sample r²SCAN's offset from the RPA was about 60% greater in Ga₂O₃ than in In-rich films, and HSE06's 35% (from seven and eight levels), so both probably understate a fall in levels with Ga. Shallow forms may ionise in a larger cell, and are commonest in films with little Ga. We found no measured thermodynamic level or formation energy of this defect in an amorphous film, so those and their trends with composition are unchecked. In crystalline ZnO, r²SCAN makes H on an O site a shallow donor, as is observed. Five of hydrogen's harmonic wavenumbers in crystalline ZnO and In₂O₃ were 5.3% from measured ones in r²SCAN (root mean square, with the stretches' anharmonicity taken out), which just misses our bar of 5%. This defect's two were 8% low and 5% high. HSE06's gap of amorphous InGaZnO₄ is 21% under measured ones, and DD-PBE0's and HISS's are 8 to 9% over."], "members": [{"member": "In:Ga:Zn = 1:0:1, cooled at 10 K/ps", "note": "Over 19 of 21 sites, with a standard error of about 0.07. At 15 of those 19 sites it rests on a form that is shallow in r²SCAN, with a filled level over the conduction edge or within 0.3 eV of it, and half or more of such forms ionised in a larger cell.", "r²SCAN": 1.28, "HSE06": 1.14, "DD-PBE0": 0.84, "HISS": 0.82, "HSE06, relaxed": 1.1}, {"member": "In:Ga:Zn = 5:1:6, cooled at 10 K/ps", "note": "Over 17 of 21 sites, with a standard error of about 0.07. At 3 of the film's sites the form at charge −1 lies over 1 eV above another trap that its search found, and such sites raise the mean. At 15 of those 17 sites it rests on a form that is shallow in r²SCAN, with a filled level over the conduction edge or within 0.3 eV of it, and half or more of such forms ionised in a larger cell.", "r²SCAN": 1.18, "HSE06": 1.02, "DD-PBE0": 0.7, "HISS": 0.71, "HSE06, relaxed": 0.98}, {"member": "In:Ga:Zn = 2:1:3, cooled at 10 K/ps", "note": "Over 21 of 21 sites, with a standard error of about 0.07. At 16 of those 21 sites it rests on a form that is shallow in r²SCAN, with a filled level over the conduction edge or within 0.3 eV of it, and half or more of such forms ionised in a larger cell.", "r²SCAN": 1.02, "HSE06": 0.86, "DD-PBE0": 0.53, "HISS": 0.54}, {"member": "In:Ga:Zn = 1:1:2, cooled at 30 K/ps", "note": "Over 21 of 24 sites, with a standard error of about 0.05. At 1 of the film's sites the form at charge −1 lies over 1 eV above another trap that its search found, and such sites raise the mean. At 10 of those 21 sites it rests on a form that is shallow in r²SCAN, with a filled level over the conduction edge or within 0.3 eV of it, and half or more of such forms ionised in a larger cell.", "r²SCAN": 0.85, "HSE06": 0.67, "DD-PBE0": 0.26, "HISS": 0.35, "HSE06, relaxed": 0.63}, {"member": "In:Ga:Zn = 0:1:1, cooled at 10 K/ps", "note": "Over 23 of 24 sites, with a standard error of about 0.05. At 1 of those 23 sites it rests on a form that is shallow in r²SCAN, with a filled level over the conduction edge or within 0.3 eV of it, and half or more of such forms ionised in a larger cell.", "r²SCAN": 0.4, "HSE06": 0.15, "DD-PBE0": -0.36, "HISS": -0.19, "HSE06, relaxed": 0.13}], "agreement": {"margin": 0.1, "all methods": {"on_each_member's_sign": {"agree": 4, "disagree": 1}, "on_each_pair's_order": {"agree": 9, "disagree": 0, "too_close_to_tell": 1}}, "HSE06 against r²SCAN": {"on_each_member's_sign": {"agree": 5, "disagree": 0}, "on_each_pair's_order": {"agree": 9, "disagree": 0, "too_close_to_tell": 1}, "mean_difference": -0.178, "mean_absolute_difference_as_percent_of_the_mean_size": 18.8, "mean_absolute_difference_in_changes_between_members_as_percent_of_their_mean_size": 11.5}, "DD-PBE0 against r²SCAN": {"on_each_member's_sign": {"agree": 4, "disagree": 1}, "on_each_pair's_order": {"agree": 9, "disagree": 0, "too_close_to_tell": 1}, "mean_difference": -0.552, "mean_absolute_difference_as_percent_of_the_mean_size": 58.4, "mean_absolute_difference_in_changes_between_members_as_percent_of_their_mean_size": 35.9}, "HISS against r²SCAN": {"on_each_member's_sign": {"agree": 4, "disagree": 1}, "on_each_pair's_order": {"agree": 9, "disagree": 0, "too_close_to_tell": 1}, "mean_difference": -0.5, "mean_absolute_difference_as_percent_of_the_mean_size": 52.9, "mean_absolute_difference_in_changes_between_members_as_percent_of_their_mean_size": 13.9}, "HSE06, relaxed against r²SCAN": {"on_each_member's_sign": {"agree": 4, "disagree": 0}, "on_each_pair's_order": {"agree": 5, "disagree": 0, "too_close_to_tell": 1}, "mean_difference": -0.217, "mean_absolute_difference_as_percent_of_the_mean_size": 23.5, "mean_absolute_difference_in_changes_between_members_as_percent_of_their_mean_size": 9.8}}}, {"quantity": "the mean over sites of the formation energy at charge +1, in eV", "methods_and_checks": ["Plane-wave PAW DFT, in periodic amorphous cells of about 72 metal atoms that a learned potential quenched and r²SCAN relaxed. r²SCAN found the structures, and the hybrids are single points there. DD-PBE0 has 1/ε∞ of exact exchange, and HISS is a double range-separated hybrid. \"HSE06, relaxed\" is no single point, but has each structure converged again in HSE06. At each charge DFT relaxed starting structures about the site, and for a full shell that stayed there a learned potential proposed more. The lowest form at the site was taken, which needn't be the lowest in the cell. Where hops were searched, it then settled, step by step, into any lower minimum that it reaches with its electrons kept, either over less than 0.2 eV or, if that minimum is no hop away, by a way no higher than its lowest hop. Values are for the settled form unless they say otherwise. Only forms with the H on metal were searched, and a hydroxyl beside trapped electrons may lie lower. Further electrons count as the defect's if a metal within 4.2 Å of the H has a good share of them, so their trap may be a new bond beside it. Some starts at −1 moved metals or an O by 1 to 3 Å to make room for one, and how fast such a form arises is unknown. The learned potential followed up only the first round of those starts, and only where that gave a new or lower form. A formation energy has the Fermi level at the conduction edge, counts O from ½O₂ and H from ½H₂ at rest, and has Kumagai and Oba's correction for a charge's images. A level (q/q′) is the Fermi level at which those charges tie. Levels are counted from the same method's conduction edge in the perfect cell, with its atoms at rest, so a negative one is in the gap and a positive one in the band. A site that has no such form, as one that traps nothing, has no value. Two sites of a cell that give the same values, as where they lead to one form, count once. The methods share their sites, so they can agree on a difference that is only the sites' scatter, and the margin is only about one standard error of a difference. From each method's conduction edge, 29 levels lay on average 0.57 eV higher in r²SCAN than in the RPA with G₀W₀'s edge, and 0.40 higher in HSE06 (19 and 14% of G₀W₀'s gap). DD-PBE0's and HISS's differed from the RPA's by 2 and 5% of it (root mean squares), though their gaps are 17% wider. In a larger sample r²SCAN's offset from the RPA was about 60% greater in Ga₂O₃ than in In-rich films, and HSE06's 35% (from seven and eight levels), so both probably understate a fall in levels with Ga. Shallow forms may ionise in a larger cell, and are commonest in films with little Ga. We found no measured thermodynamic level or formation energy of this defect in an amorphous film, so those and their trends with composition are unchecked. In crystalline ZnO, r²SCAN makes H on an O site a shallow donor, as is observed. Five of hydrogen's harmonic wavenumbers in crystalline ZnO and In₂O₃ were 5.3% from measured ones in r²SCAN (root mean square, with the stretches' anharmonicity taken out), which just misses our bar of 5%. This defect's two were 8% low and 5% high. HSE06's gap of amorphous InGaZnO₄ is 21% under measured ones, and DD-PBE0's and HISS's are 8 to 9% over."], "members": [{"member": "In:Ga:Zn = 1:0:1, cooled at 10 K/ps", "note": "Over 20 of 21 sites, with a standard error of about 0.06.", "r²SCAN": 2.55, "HSE06": 2.56, "DD-PBE0": 2.86, "HISS": 3.19, "HSE06, relaxed": 2.59}, {"member": "In:Ga:Zn = 5:1:6, cooled at 10 K/ps", "note": "Over 21 of 21 sites, with a standard error of about 0.07.", "r²SCAN": 2.6, "HSE06": 2.6, "DD-PBE0": 2.94, "HISS": 3.19, "HSE06, relaxed": 2.64}, {"member": "In:Ga:Zn = 2:1:3, cooled at 10 K/ps", "note": "Over 21 of 21 sites, with a standard error of about 0.09.", "r²SCAN": 2.88, "HSE06": 2.87, "DD-PBE0": 3.23, "HISS": 3.46, "HSE06, relaxed": 2.9}, {"member": "In:Ga:Zn = 1:1:2, cooled at 30 K/ps", "note": "Over 24 of 24 sites, with a standard error of about 0.08.", "r²SCAN": 3.08, "HSE06": 3.16, "DD-PBE0": 3.61, "HISS": 3.79, "HSE06, relaxed": 3.19}, {"member": "In:Ga:Zn = 0:1:1, cooled at 10 K/ps", "note": "Over 24 of 24 sites, with a standard error of about 0.08.", "r²SCAN": 3.76, "HSE06": 3.92, "DD-PBE0": 4.5, "HISS": 4.56, "HSE06, relaxed": 3.93}], "agreement": {"margin": 0.12, "all methods": {"on_each_member's_sign": {"agree": 5, "disagree": 0}, "on_each_pair's_order": {"agree": 9, "disagree": 0, "too_close_to_tell": 1}}, "HSE06 against r²SCAN": {"on_each_member's_sign": {"agree": 5, "disagree": 0}, "on_each_pair's_order": {"agree": 9, "disagree": 0, "too_close_to_tell": 1}, "mean_difference": 0.048, "mean_absolute_difference_as_percent_of_the_mean_size": 1.7, "mean_absolute_difference_in_changes_between_members_as_percent_of_their_mean_size": 14.5}, "DD-PBE0 against r²SCAN": {"on_each_member's_sign": {"agree": 5, "disagree": 0}, "on_each_pair's_order": {"agree": 9, "disagree": 0, "too_close_to_tell": 1}, "mean_difference": 0.454, "mean_absolute_difference_as_percent_of_the_mean_size": 15.3, "mean_absolute_difference_in_changes_between_members_as_percent_of_their_mean_size": 36.2}, "HISS against r²SCAN": {"on_each_member's_sign": {"agree": 5, "disagree": 0}, "on_each_pair's_order": {"agree": 9, "disagree": 0, "too_close_to_tell": 1}, "mean_difference": 0.664, "mean_absolute_difference_as_percent_of_the_mean_size": 22.3, "mean_absolute_difference_in_changes_between_members_as_percent_of_their_mean_size": 19.3}, "HSE06, relaxed against r²SCAN": {"on_each_member's_sign": {"agree": 5, "disagree": 0}, "on_each_pair's_order": {"agree": 9, "disagree": 0, "too_close_to_tell": 1}, "mean_difference": 0.076, "mean_absolute_difference_as_percent_of_the_mean_size": 2.6, "mean_absolute_difference_in_changes_between_members_as_percent_of_their_mean_size": 12.8}}}, {"quantity": "the mean over sites of the formation energy at charge −1, in eV", "methods_and_checks": ["Plane-wave PAW DFT, in periodic amorphous cells of about 72 metal atoms that a learned potential quenched and r²SCAN relaxed. r²SCAN found the structures, and the hybrids are single points there. DD-PBE0 has 1/ε∞ of exact exchange, and HISS is a double range-separated hybrid. \"HSE06, relaxed\" is no single point, but has each structure converged again in HSE06. At each charge DFT relaxed starting structures about the site, and for a full shell that stayed there a learned potential proposed more. The lowest form at the site was taken, which needn't be the lowest in the cell. Where hops were searched, it then settled, step by step, into any lower minimum that it reaches with its electrons kept, either over less than 0.2 eV or, if that minimum is no hop away, by a way no higher than its lowest hop. Values are for the settled form unless they say otherwise. Only forms with the H on metal were searched, and a hydroxyl beside trapped electrons may lie lower. Further electrons count as the defect's if a metal within 4.2 Å of the H has a good share of them, so their trap may be a new bond beside it. Some starts at −1 moved metals or an O by 1 to 3 Å to make room for one, and how fast such a form arises is unknown. The learned potential followed up only the first round of those starts, and only where that gave a new or lower form. A formation energy has the Fermi level at the conduction edge, counts O from ½O₂ and H from ½H₂ at rest, and has Kumagai and Oba's correction for a charge's images. A level (q/q′) is the Fermi level at which those charges tie. Levels are counted from the same method's conduction edge in the perfect cell, with its atoms at rest, so a negative one is in the gap and a positive one in the band. A site that has no such form, as one that traps nothing, has no value. Two sites of a cell that give the same values, as where they lead to one form, count once. The methods share their sites, so they can agree on a difference that is only the sites' scatter, and the margin is only about one standard error of a difference. From each method's conduction edge, 29 levels lay on average 0.57 eV higher in r²SCAN than in the RPA with G₀W₀'s edge, and 0.40 higher in HSE06 (19 and 14% of G₀W₀'s gap). DD-PBE0's and HISS's differed from the RPA's by 2 and 5% of it (root mean squares), though their gaps are 17% wider. In a larger sample r²SCAN's offset from the RPA was about 60% greater in Ga₂O₃ than in In-rich films, and HSE06's 35% (from seven and eight levels), so both probably understate a fall in levels with Ga. Shallow forms may ionise in a larger cell, and are commonest in films with little Ga. We found no measured thermodynamic level or formation energy of this defect in an amorphous film, so those and their trends with composition are unchecked. In crystalline ZnO, r²SCAN makes H on an O site a shallow donor, as is observed. Five of hydrogen's harmonic wavenumbers in crystalline ZnO and In₂O₃ were 5.3% from measured ones in r²SCAN (root mean square, with the stretches' anharmonicity taken out), which just misses our bar of 5%. This defect's two were 8% low and 5% high. HSE06's gap of amorphous InGaZnO₄ is 21% under measured ones, and DD-PBE0's and HISS's are 8 to 9% over."], "members": [{"member": "In:Ga:Zn = 1:0:1, cooled at 10 K/ps", "note": "Over 19 of 21 sites, with a standard error of about 0.14. At 15 of those 19 sites it rests on a form that is shallow in r²SCAN, with a filled level over the conduction edge or within 0.3 eV of it, and half or more of such forms ionised in a larger cell.", "r²SCAN": 4.86, "HSE06": 4.52, "DD-PBE0": 4.24, "HISS": 4.58, "HSE06, relaxed": 4.47}, {"member": "In:Ga:Zn = 5:1:6, cooled at 10 K/ps", "note": "Over 18 of 21 sites, with a standard error of about 0.12. At 3 of the film's sites the form at charge −1 lies over 1 eV above another trap that its search found, and such sites raise the mean. At 15 of those 18 sites it rests on a form that is shallow in r²SCAN, with a filled level over the conduction edge or within 0.3 eV of it, and half or more of such forms ionised in a larger cell.", "r²SCAN": 4.67, "HSE06": 4.32, "DD-PBE0": 4.02, "HISS": 4.36, "HSE06, relaxed": 4.27}, {"member": "In:Ga:Zn = 2:1:3, cooled at 10 K/ps", "note": "Over 17 of 21 sites, with a standard error of about 0.13. At 13 of those 17 sites it rests on a form that is shallow in r²SCAN, with a filled level over the conduction edge or within 0.3 eV of it, and half or more of such forms ionised in a larger cell.", "r²SCAN": 4.82, "HSE06": 4.45, "DD-PBE0": 4.13, "HISS": 4.46, "HSE06, relaxed": 4.4}, {"member": "In:Ga:Zn = 1:1:2, cooled at 30 K/ps", "note": "Over 22 of 24 sites, with a standard error of about 0.11. At 1 of the film's sites the form at charge −1 lies over 1 eV above another trap that its search found, and such sites raise the mean. At 10 of those 22 sites it rests on a form that is shallow in r²SCAN, with a filled level over the conduction edge or within 0.3 eV of it, and half or more of such forms ionised in a larger cell.", "r²SCAN": 4.56, "HSE06": 4.23, "DD-PBE0": 3.88, "HISS": 4.31, "HSE06, relaxed": 4.19}, {"member": "In:Ga:Zn = 0:1:1, cooled at 10 K/ps", "note": "Over 23 of 24 sites, with a standard error of about 0.08. At 1 of those 23 sites it rests on a form that is shallow in r²SCAN, with a filled level over the conduction edge or within 0.3 eV of it, and half or more of such forms ionised in a larger cell.", "r²SCAN": 4.49, "HSE06": 4.14, "DD-PBE0": 3.72, "HISS": 4.15, "HSE06, relaxed": 4.11}], "agreement": {"margin": 0.2, "all methods": {"on_each_member's_sign": {"agree": 5, "disagree": 0}, "on_each_pair's_order": {"agree": 3, "disagree": 0, "too_close_to_tell": 7}}, "HSE06 against r²SCAN": {"on_each_member's_sign": {"agree": 5, "disagree": 0}, "on_each_pair's_order": {"agree": 4, "disagree": 0, "too_close_to_tell": 6}, "mean_difference": -0.348, "mean_absolute_difference_as_percent_of_the_mean_size": 7.4, "mean_absolute_difference_in_changes_between_members_as_percent_of_their_mean_size": 9.0}, "DD-PBE0 against r²SCAN": {"on_each_member's_sign": {"agree": 5, "disagree": 0}, "on_each_pair's_order": {"agree": 4, "disagree": 0, "too_close_to_tell": 6}, "mean_difference": -0.682, "mean_absolute_difference_as_percent_of_the_mean_size": 14.6, "mean_absolute_difference_in_changes_between_members_as_percent_of_their_mean_size": 34.0}, "HISS against r²SCAN": {"on_each_member's_sign": {"agree": 5, "disagree": 0}, "on_each_pair's_order": {"agree": 3, "disagree": 0, "too_close_to_tell": 7}, "mean_difference": -0.308, "mean_absolute_difference_as_percent_of_the_mean_size": 6.6, "mean_absolute_difference_in_changes_between_members_as_percent_of_their_mean_size": 28.0}, "HSE06, relaxed against r²SCAN": {"on_each_member's_sign": {"agree": 5, "disagree": 0}, "on_each_pair's_order": {"agree": 4, "disagree": 0, "too_close_to_tell": 6}, "mean_difference": -0.392, "mean_absolute_difference_as_percent_of_the_mean_size": 8.4, "mean_absolute_difference_in_changes_between_members_as_percent_of_their_mean_size": 12.0}}}, {"quantity": "the mean over sites of the trapped electrons' Kohn–Sham level, where it's the highest filled one, at charge −1, from the conduction edge, in eV", "methods_and_checks": ["Plane-wave PAW DFT, in periodic amorphous cells of about 72 metal atoms that a learned potential quenched and r²SCAN relaxed. r²SCAN found the structures, and the hybrids are single points there. DD-PBE0 has 1/ε∞ of exact exchange, and HISS is a double range-separated hybrid. \"HSE06, relaxed\" is no single point, but has each structure converged again in HSE06. At each charge DFT relaxed starting structures about the site, and for a full shell that stayed there a learned potential proposed more. The lowest form at the site was taken, which needn't be the lowest in the cell. Where hops were searched, it then settled, step by step, into any lower minimum that it reaches with its electrons kept, either over less than 0.2 eV or, if that minimum is no hop away, by a way no higher than its lowest hop. Values are for the settled form unless they say otherwise. Only forms with the H on metal were searched, and a hydroxyl beside trapped electrons may lie lower. Further electrons count as the defect's if a metal within 4.2 Å of the H has a good share of them, so their trap may be a new bond beside it. Some starts at −1 moved metals or an O by 1 to 3 Å to make room for one, and how fast such a form arises is unknown. The learned potential followed up only the first round of those starts, and only where that gave a new or lower form. A formation energy has the Fermi level at the conduction edge, counts O from ½O₂ and H from ½H₂ at rest, and has Kumagai and Oba's correction for a charge's images. A level (q/q′) is the Fermi level at which those charges tie. Levels are counted from the same method's conduction edge in the perfect cell, with its atoms at rest, so a negative one is in the gap and a positive one in the band. A site that has no such form, as one that traps nothing, has no value. Two sites of a cell that give the same values, as where they lead to one form, count once. The methods share their sites, so they can agree on a difference that is only the sites' scatter, and the margin is only about one standard error of a difference. From each method's conduction edge, 29 levels lay on average 0.57 eV higher in r²SCAN than in the RPA with G₀W₀'s edge, and 0.40 higher in HSE06 (19 and 14% of G₀W₀'s gap). DD-PBE0's and HISS's differed from the RPA's by 2 and 5% of it (root mean squares), though their gaps are 17% wider. In a larger sample r²SCAN's offset from the RPA was about 60% greater in Ga₂O₃ than in In-rich films, and HSE06's 35% (from seven and eight levels), so both probably understate a fall in levels with Ga. Shallow forms may ionise in a larger cell, and are commonest in films with little Ga. We found no measured thermodynamic level or formation energy of this defect in an amorphous film, so those and their trends with composition are unchecked. In crystalline ZnO, r²SCAN makes H on an O site a shallow donor, as is observed. Five of hydrogen's harmonic wavenumbers in crystalline ZnO and In₂O₃ were 5.3% from measured ones in r²SCAN (root mean square, with the stretches' anharmonicity taken out), which just misses our bar of 5%. This defect's two were 8% low and 5% high. HSE06's gap of amorphous InGaZnO₄ is 21% under measured ones, and DD-PBE0's and HISS's are 8 to 9% over."], "members": [{"member": "In:Ga:Zn = 1:0:1, cooled at 10 K/ps", "note": "Over 19 of 21 sites, with a standard error of about 0.08. It leaves out any site whose level is buried in the valence band in one of these methods, and so may be too shallow. At 15 of those 19 sites it rests on a form that is shallow in r²SCAN, with a filled level over the conduction edge or within 0.3 eV of it, and half or more of such forms ionised in a larger cell.", "r²SCAN": -0.04, "HSE06": -0.59, "DD-PBE0": -1.22, "HISS": -1.08, "HSE06, relaxed": -0.69}, {"member": "In:Ga:Zn = 5:1:6, cooled at 10 K/ps", "note": "Over 17 of 21 sites, with a standard error of about 0.08. It leaves out any site whose level is buried in the valence band in one of these methods, and so may be too shallow. At 15 of those 17 sites it rests on a form that is shallow in r²SCAN, with a filled level over the conduction edge or within 0.3 eV of it, and half or more of such forms ionised in a larger cell.", "r²SCAN": -0.05, "HSE06": -0.61, "DD-PBE0": -1.3, "HISS": -1.11, "HSE06, relaxed": -0.7}, {"member": "In:Ga:Zn = 2:1:3, cooled at 10 K/ps", "note": "Over 17 of 21 sites, with a standard error of about 0.08. It leaves out any site whose level is buried in the valence band in one of these methods, and so may be too shallow. At 13 of those 17 sites it rests on a form that is shallow in r²SCAN, with a filled level over the conduction edge or within 0.3 eV of it, and half or more of such forms ionised in a larger cell.", "r²SCAN": -0.09, "HSE06": -0.66, "DD-PBE0": -1.38, "HISS": -1.14, "HSE06, relaxed": -0.76}, {"member": "In:Ga:Zn = 1:1:2, cooled at 30 K/ps", "note": "Over 22 of 24 sites, with a standard error of about 0.07. It leaves out any site whose level is buried in the valence band in one of these methods, and so may be too shallow. At 10 of those 22 sites it rests on a form that is shallow in r²SCAN, with a filled level over the conduction edge or within 0.3 eV of it, and half or more of such forms ionised in a larger cell.", "r²SCAN": -0.34, "HSE06": -1.0, "DD-PBE0": -1.88, "HISS": -1.53, "HSE06, relaxed": -1.04}, {"member": "In:Ga:Zn = 0:1:1, cooled at 10 K/ps", "note": "Over 23 of 24 sites, with a standard error of about 0.07. It leaves out any site whose level is buried in the valence band in one of these methods, and so may be too shallow. At 1 of those 23 sites it rests on a form that is shallow in r²SCAN, with a filled level over the conduction edge or within 0.3 eV of it, and half or more of such forms ionised in a larger cell.", "r²SCAN": -0.91, "HSE06": -1.69, "DD-PBE0": -2.81, "HISS": -2.32, "HSE06, relaxed": -1.68}], "agreement": {"margin": 0.12, "all methods": {"on_each_member's_sign": {"agree": 2, "disagree": 0, "too_close_to_tell": 3}, "on_each_pair's_order": {"agree": 7, "disagree": 0, "too_close_to_tell": 3}}, "HSE06 against r²SCAN": {"on_each_member's_sign": {"agree": 2, "disagree": 0, "too_close_to_tell": 3}, "on_each_pair's_order": {"agree": 7, "disagree": 0, "too_close_to_tell": 3}, "mean_difference": -0.624, "mean_absolute_difference_as_percent_of_the_mean_size": 218.2, "mean_absolute_difference_in_changes_between_members_as_percent_of_their_mean_size": 27.6}, "DD-PBE0 against r²SCAN": {"on_each_member's_sign": {"agree": 2, "disagree": 0, "too_close_to_tell": 3}, "on_each_pair's_order": {"agree": 7, "disagree": 0, "too_close_to_tell": 3}, "mean_difference": -1.43, "mean_absolute_difference_as_percent_of_the_mean_size": 500.7, "mean_absolute_difference_in_changes_between_members_as_percent_of_their_mean_size": 85.2}, "HISS against r²SCAN": {"on_each_member's_sign": {"agree": 2, "disagree": 0, "too_close_to_tell": 3}, "on_each_pair's_order": {"agree": 7, "disagree": 0, "too_close_to_tell": 3}, "mean_difference": -1.15, "mean_absolute_difference_as_percent_of_the_mean_size": 402.1, "mean_absolute_difference_in_changes_between_members_as_percent_of_their_mean_size": 43.3}, "HSE06, relaxed against r²SCAN": {"on_each_member's_sign": {"agree": 2, "disagree": 0, "too_close_to_tell": 3}, "on_each_pair's_order": {"agree": 7, "disagree": 0, "too_close_to_tell": 3}, "mean_difference": -0.688, "mean_absolute_difference_as_percent_of_the_mean_size": 240.6, "mean_absolute_difference_in_changes_between_members_as_percent_of_their_mean_size": 14.3}}}, {"quantity": "the mean over sites of the energy of filling the same site's vacancy from H₂, from charge 0 to +1, for each H and with electrons at the conduction edge, in eV", "methods_and_checks": ["Plane-wave PAW DFT, in periodic amorphous cells of about 72 metal atoms that a learned potential quenched and r²SCAN relaxed. r²SCAN found the structures, and the hybrids are single points there. DD-PBE0 has 1/ε∞ of exact exchange, and HISS is a double range-separated hybrid. \"HSE06, relaxed\" is no single point, but has each structure converged again in HSE06. At each charge DFT relaxed starting structures about the site, and for a full shell that stayed there a learned potential proposed more. The lowest form at the site was taken, which needn't be the lowest in the cell. Where hops were searched, it then settled, step by step, into any lower minimum that it reaches with its electrons kept, either over less than 0.2 eV or, if that minimum is no hop away, by a way no higher than its lowest hop. Values are for the settled form unless they say otherwise. Only forms with the H on metal were searched, and a hydroxyl beside trapped electrons may lie lower. Further electrons count as the defect's if a metal within 4.2 Å of the H has a good share of them, so their trap may be a new bond beside it. Some starts at −1 moved metals or an O by 1 to 3 Å to make room for one, and how fast such a form arises is unknown. The learned potential followed up only the first round of those starts, and only where that gave a new or lower form. A formation energy has the Fermi level at the conduction edge, counts O from ½O₂ and H from ½H₂ at rest, and has Kumagai and Oba's correction for a charge's images. A level (q/q′) is the Fermi level at which those charges tie. Levels are counted from the same method's conduction edge in the perfect cell, with its atoms at rest, so a negative one is in the gap and a positive one in the band. A site that has no such form, as one that traps nothing, has no value. Two sites of a cell that give the same values, as where they lead to one form, count once. The methods share their sites, so they can agree on a difference that is only the sites' scatter, and the margin is only about one standard error of a difference. From each method's conduction edge, 29 levels lay on average 0.57 eV higher in r²SCAN than in the RPA with G₀W₀'s edge, and 0.40 higher in HSE06 (19 and 14% of G₀W₀'s gap). DD-PBE0's and HISS's differed from the RPA's by 2 and 5% of it (root mean squares), though their gaps are 17% wider. In a larger sample r²SCAN's offset from the RPA was about 60% greater in Ga₂O₃ than in In-rich films, and HSE06's 35% (from seven and eight levels), so both probably understate a fall in levels with Ga. Shallow forms may ionise in a larger cell, and are commonest in films with little Ga. We found no measured thermodynamic level or formation energy of this defect in an amorphous film, so those and their trends with composition are unchecked. In crystalline ZnO, r²SCAN makes H on an O site a shallow donor, as is observed. Five of hydrogen's harmonic wavenumbers in crystalline ZnO and In₂O₃ were 5.3% from measured ones in r²SCAN (root mean square, with the stretches' anharmonicity taken out), which just misses our bar of 5%. This defect's two were 8% low and 5% high. HSE06's gap of amorphous InGaZnO₄ is 21% under measured ones, and DD-PBE0's and HISS's are 8 to 9% over."], "members": [{"member": "In:Ga:Zn = 1:0:1, cooled at 10 K/ps", "note": "Over 17 of 21 sites, with a standard error of about 0.08.", "r²SCAN": -0.8, "HSE06": -0.59, "DD-PBE0": -0.3, "HISS": -0.44, "HSE06, relaxed": -0.55}, {"member": "In:Ga:Zn = 5:1:6, cooled at 10 K/ps", "note": "Over 19 of 21 sites, with a standard error of about 0.07.", "r²SCAN": -0.7, "HSE06": -0.49, "DD-PBE0": -0.18, "HISS": -0.34, "HSE06, relaxed": -0.44}, {"member": "In:Ga:Zn = 2:1:3, cooled at 10 K/ps", "note": "Over 18 of 21 sites, with a standard error of about 0.11.", "r²SCAN": -0.71, "HSE06": -0.49, "DD-PBE0": -0.18, "HISS": -0.33, "HSE06, relaxed": -0.45}, {"member": "In:Ga:Zn = 1:1:2, cooled at 30 K/ps", "note": "Over 22 of 24 sites, with a standard error of about 0.08.", "r²SCAN": -0.48, "HSE06": -0.23, "DD-PBE0": 0.15, "HISS": -0.05, "HSE06, relaxed": -0.2}, {"member": "In:Ga:Zn = 0:1:1, cooled at 10 K/ps", "note": "Over 22 of 24 sites, with a standard error of about 0.06.", "r²SCAN": -0.16, "HSE06": 0.15, "DD-PBE0": 0.61, "HISS": 0.36, "HSE06, relaxed": 0.17}], "agreement": {"margin": 0.15, "all methods": {"on_each_member's_sign": {"agree": 3, "disagree": 1, "too_close_to_tell": 1}, "on_each_pair's_order": {"agree": 7, "disagree": 0, "too_close_to_tell": 3}}, "HSE06 against r²SCAN": {"on_each_member's_sign": {"agree": 4, "disagree": 0, "too_close_to_tell": 1}, "on_each_pair's_order": {"agree": 7, "disagree": 0, "too_close_to_tell": 3}, "mean_difference": 0.24, "mean_absolute_difference_as_percent_of_the_mean_size": 42.1, "mean_absolute_difference_in_changes_between_members_as_percent_of_their_mean_size": 15.9}, "DD-PBE0 against r²SCAN": {"on_each_member's_sign": {"agree": 3, "disagree": 1, "too_close_to_tell": 1}, "on_each_pair's_order": {"agree": 7, "disagree": 0, "too_close_to_tell": 3}, "mean_difference": 0.59, "mean_absolute_difference_as_percent_of_the_mean_size": 103.5, "mean_absolute_difference_in_changes_between_members_as_percent_of_their_mean_size": 43.0}, "HISS against r²SCAN": {"on_each_member's_sign": {"agree": 3, "disagree": 1, "too_close_to_tell": 1}, "on_each_pair's_order": {"agree": 7, "disagree": 0, "too_close_to_tell": 3}, "mean_difference": 0.41, "mean_absolute_difference_as_percent_of_the_mean_size": 71.9, "mean_absolute_difference_in_changes_between_members_as_percent_of_their_mean_size": 25.8}, "HSE06, relaxed against r²SCAN": {"on_each_member's_sign": {"agree": 4, "disagree": 1}, "on_each_pair's_order": {"agree": 7, "disagree": 0, "too_close_to_tell": 3}, "mean_difference": 0.276, "mean_absolute_difference_as_percent_of_the_mean_size": 48.4, "mean_absolute_difference_in_changes_between_members_as_percent_of_their_mean_size": 11.9}}}, {"quantity": "the mean over sites of the energy of filling the same site's vacancy from H₂, from charge +2 to +1, for each H and with electrons at the conduction edge, in eV", "methods_and_checks": ["Plane-wave PAW DFT, in periodic amorphous cells of about 72 metal atoms that a learned potential quenched and r²SCAN relaxed. r²SCAN found the structures, and the hybrids are single points there. DD-PBE0 has 1/ε∞ of exact exchange, and HISS is a double range-separated hybrid. \"HSE06, relaxed\" is no single point, but has each structure converged again in HSE06. At each charge DFT relaxed starting structures about the site, and for a full shell that stayed there a learned potential proposed more. The lowest form at the site was taken, which needn't be the lowest in the cell. Where hops were searched, it then settled, step by step, into any lower minimum that it reaches with its electrons kept, either over less than 0.2 eV or, if that minimum is no hop away, by a way no higher than its lowest hop. Values are for the settled form unless they say otherwise. Only forms with the H on metal were searched, and a hydroxyl beside trapped electrons may lie lower. Further electrons count as the defect's if a metal within 4.2 Å of the H has a good share of them, so their trap may be a new bond beside it. Some starts at −1 moved metals or an O by 1 to 3 Å to make room for one, and how fast such a form arises is unknown. The learned potential followed up only the first round of those starts, and only where that gave a new or lower form. A formation energy has the Fermi level at the conduction edge, counts O from ½O₂ and H from ½H₂ at rest, and has Kumagai and Oba's correction for a charge's images. A level (q/q′) is the Fermi level at which those charges tie. Levels are counted from the same method's conduction edge in the perfect cell, with its atoms at rest, so a negative one is in the gap and a positive one in the band. A site that has no such form, as one that traps nothing, has no value. Two sites of a cell that give the same values, as where they lead to one form, count once. The methods share their sites, so they can agree on a difference that is only the sites' scatter, and the margin is only about one standard error of a difference. From each method's conduction edge, 29 levels lay on average 0.57 eV higher in r²SCAN than in the RPA with G₀W₀'s edge, and 0.40 higher in HSE06 (19 and 14% of G₀W₀'s gap). DD-PBE0's and HISS's differed from the RPA's by 2 and 5% of it (root mean squares), though their gaps are 17% wider. In a larger sample r²SCAN's offset from the RPA was about 60% greater in Ga₂O₃ than in In-rich films, and HSE06's 35% (from seven and eight levels), so both probably understate a fall in levels with Ga. Shallow forms may ionise in a larger cell, and are commonest in films with little Ga. We found no measured thermodynamic level or formation energy of this defect in an amorphous film, so those and their trends with composition are unchecked. In crystalline ZnO, r²SCAN makes H on an O site a shallow donor, as is observed. Five of hydrogen's harmonic wavenumbers in crystalline ZnO and In₂O₃ were 5.3% from measured ones in r²SCAN (root mean square, with the stretches' anharmonicity taken out), which just misses our bar of 5%. This defect's two were 8% low and 5% high. HSE06's gap of amorphous InGaZnO₄ is 21% under measured ones, and DD-PBE0's and HISS's are 8 to 9% over."], "members": [{"member": "In:Ga:Zn = 1:0:1, cooled at 10 K/ps", "note": "Over 18 of 21 sites, with a standard error of about 0.09.", "r²SCAN": -0.15, "HSE06": -0.3, "DD-PBE0": -0.61, "HISS": -0.77, "HSE06, relaxed": -0.33}, {"member": "In:Ga:Zn = 5:1:6, cooled at 10 K/ps", "note": "Over 19 of 21 sites, with a standard error of about 0.11.", "r²SCAN": -0.03, "HSE06": -0.22, "DD-PBE0": -0.56, "HISS": -0.7, "HSE06, relaxed": -0.25}, {"member": "In:Ga:Zn = 2:1:3, cooled at 10 K/ps", "note": "Over 17 of 21 sites, with a standard error of about 0.11.", "r²SCAN": -0.23, "HSE06": -0.4, "DD-PBE0": -0.75, "HISS": -0.84, "HSE06, relaxed": -0.42}, {"member": "In:Ga:Zn = 1:1:2, cooled at 30 K/ps", "note": "Over 21 of 24 sites, with a standard error of about 0.11.", "r²SCAN": -0.37, "HSE06": -0.55, "DD-PBE0": -0.98, "HISS": -0.95, "HSE06, relaxed": -0.58}, {"member": "In:Ga:Zn = 0:1:1, cooled at 10 K/ps", "note": "Over 21 of 24 sites, with a standard error of about 0.14.", "r²SCAN": -0.88, "HSE06": -1.12, "DD-PBE0": -1.67, "HISS": -1.54, "HSE06, relaxed": -1.13}], "agreement": {"margin": 0.2, "all methods": {"on_each_member's_sign": {"agree": 3, "disagree": 0, "too_close_to_tell": 2}, "on_each_pair's_order": {"agree": 5, "disagree": 0, "too_close_to_tell": 5}}, "HSE06 against r²SCAN": {"on_each_member's_sign": {"agree": 3, "disagree": 0, "too_close_to_tell": 2}, "on_each_pair's_order": {"agree": 6, "disagree": 0, "too_close_to_tell": 4}, "mean_difference": -0.186, "mean_absolute_difference_as_percent_of_the_mean_size": 56.0, "mean_absolute_difference_in_changes_between_members_as_percent_of_their_mean_size": 10.4}, "DD-PBE0 against r²SCAN": {"on_each_member's_sign": {"agree": 3, "disagree": 0, "too_close_to_tell": 2}, "on_each_pair's_order": {"agree": 6, "disagree": 0, "too_close_to_tell": 4}, "mean_difference": -0.582, "mean_absolute_difference_as_percent_of_the_mean_size": 175.3, "mean_absolute_difference_in_changes_between_members_as_percent_of_their_mean_size": 39.1}, "HISS against r²SCAN": {"on_each_member's_sign": {"agree": 3, "disagree": 0, "too_close_to_tell": 2}, "on_each_pair's_order": {"agree": 5, "disagree": 0, "too_close_to_tell": 5}, "mean_difference": -0.628, "mean_absolute_difference_as_percent_of_the_mean_size": 189.2, "mean_absolute_difference_in_changes_between_members_as_percent_of_their_mean_size": 12.0}, "HSE06, relaxed against r²SCAN": {"on_each_member's_sign": {"agree": 3, "disagree": 0, "too_close_to_tell": 2}, "on_each_pair's_order": {"agree": 6, "disagree": 0, "too_close_to_tell": 4}, "mean_difference": -0.21, "mean_absolute_difference_as_percent_of_the_mean_size": 63.3, "mean_absolute_difference_in_changes_between_members_as_percent_of_their_mean_size": 8.9}}}, {"quantity": "the mean over sites of the barrier of the lowest hop found at charge +1 (from H on metal to a hydroxyl), in eV", "methods_and_checks": ["Plane-wave PAW DFT, in periodic amorphous cells of about 72 metal atoms that a learned potential quenched and r²SCAN relaxed. r²SCAN found the structures, and the hybrids are single points there. DD-PBE0 has 1/ε∞ of exact exchange, and HISS is a double range-separated hybrid. \"HSE06, relaxed\" is no single point, but has each structure converged again in HSE06. At each charge DFT relaxed starting structures about the site, and for a full shell that stayed there a learned potential proposed more. The lowest form at the site was taken, which needn't be the lowest in the cell. Where hops were searched, it then settled, step by step, into any lower minimum that it reaches with its electrons kept, either over less than 0.2 eV or, if that minimum is no hop away, by a way no higher than its lowest hop. Values are for the settled form unless they say otherwise. Only forms with the H on metal were searched, and a hydroxyl beside trapped electrons may lie lower. Further electrons count as the defect's if a metal within 4.2 Å of the H has a good share of them, so their trap may be a new bond beside it. Some starts at −1 moved metals or an O by 1 to 3 Å to make room for one, and how fast such a form arises is unknown. The learned potential followed up only the first round of those starts, and only where that gave a new or lower form. A hop moves an O or H by over 1.5 Å to another site, or changes what an H is bonded to. It keeps any trapped electrons at every minimum and saddle on its way, and in r²SCAN has a barrier back of at least 0.15 eV. Its barrier is r²SCAN's highest saddle over the start, with no zero-point energy or correction for images. Where it has several, those within 0.1 eV of that one were tested too, and some lower ones, as where its prefactor is large. Its rate adds the waiting time over any of them that lengthens the wait by a quarter or more in some method. An untested one may still be the slowest. A rate is along that one way, and counts no time in any minimum but the start. A hop's end may fall further. A single hop may be undone, so these aren't the activation energies of diffusion. A hop is a site's lowest of its sort in r²SCAN, even where the defect would sooner ionise. A site has no value where none of that sort was converged, and may have none where its search suggests a lower one, so those that have one needn't be typical. Nor has it one in a method in which the hop is shallow, with a filled level at its start or a counted saddle over the conduction edge or within 0.3 eV of it. Two sites of a cell that give the same values, as where they lead to one form, count once. The methods share their sites, so they can agree on a difference that is only the sites' scatter, and the margin is only about one standard error of a difference. Against the RPA at the same structures, 36 barriers of defects with H were on average 12% lower in r²SCAN, and 7 to 8% in HSE06 and DD-PBE0, while HISS's scattered by 12%. For 24 of bare vacancies, the root mean square difference was 5% in HSE06 and DD-PBE0, 10% in r²SCAN and 14% in HISS. Converged again in cells eight times as large, in r²SCAN at the lower cutoff, 61 barriers moved by 0.10 eV (root mean square; 12% of their mean), and most where the defect rearranges the film widely. Nine more had saddles whose filled level lay over r²SCAN's conduction edge or within 0.3 eV of it, and at least four of those ionised. Even with their electrons kept at the defect, the nine fell by 25% on average (17% in HSE06 at those structures), and two by over 75%. We found no measured barrier or rate that is known to be this defect's, so these values are unchecked. Models of films' anneals and transistors' drift that were built on like calculations have missed their tests against measurements."], "members": [{"member": "In:Ga:Zn = 1:0:1, cooled at 10 K/ps", "note": "Over 17 of 21 sites, with a standard error of about 0.07. In r²SCAN the defect would probably ionise first at 2 of them.", "r²SCAN": 1.15, "HSE06": 1.2, "DD-PBE0": 1.21, "HISS": 1.41, "HSE06, relaxed": 1.2}, {"member": "In:Ga:Zn = 5:1:6, cooled at 10 K/ps", "note": "Over 19 of 21 sites, with a standard error of about 0.07. In r²SCAN the defect would probably ionise first at 1 of them.", "r²SCAN": 1.03, "HSE06": 1.1, "DD-PBE0": 1.12, "HISS": 1.34, "HSE06, relaxed": 1.1}, {"member": "In:Ga:Zn = 2:1:3, cooled at 10 K/ps", "note": "Over 20 of 21 sites, with a standard error of about 0.07. In r²SCAN the defect would probably ionise first at 5 of them.", "r²SCAN": 1.22, "HSE06": 1.29, "DD-PBE0": 1.31, "HISS": 1.51, "HSE06, relaxed": 1.29}, {"member": "In:Ga:Zn = 1:1:2, cooled at 30 K/ps", "note": "Over 20 of 24 sites, with a standard error of about 0.08.", "r²SCAN": 1.17, "HSE06": 1.23, "DD-PBE0": 1.28, "HISS": 1.45, "HSE06, relaxed": 1.23}, {"member": "In:Ga:Zn = 0:1:1, cooled at 10 K/ps", "note": "Over 24 of 24 sites, with a standard error of about 0.06.", "r²SCAN": 1.39, "HSE06": 1.46, "DD-PBE0": 1.55, "HISS": 1.73, "HSE06, relaxed": 1.46}], "agreement": {"margin": 0.11, "all methods": {"on_each_member's_sign": {"agree": 5, "disagree": 0}, "on_each_pair's_order": {"agree": 5, "disagree": 0, "too_close_to_tell": 5}}, "HSE06 against r²SCAN": {"on_each_member's_sign": {"agree": 5, "disagree": 0}, "on_each_pair's_order": {"agree": 6, "disagree": 0, "too_close_to_tell": 4}, "mean_difference": 0.064, "mean_absolute_difference_as_percent_of_the_mean_size": 5.4, "mean_absolute_difference_in_changes_between_members_as_percent_of_their_mean_size": 6.3}, "DD-PBE0 against r²SCAN": {"on_each_member's_sign": {"agree": 5, "disagree": 0}, "on_each_pair's_order": {"agree": 6, "disagree": 0, "too_close_to_tell": 4}, "mean_difference": 0.102, "mean_absolute_difference_as_percent_of_the_mean_size": 8.6, "mean_absolute_difference_in_changes_between_members_as_percent_of_their_mean_size": 27.8}, "HISS against r²SCAN": {"on_each_member's_sign": {"agree": 5, "disagree": 0}, "on_each_pair's_order": {"agree": 5, "disagree": 0, "too_close_to_tell": 5}, "mean_difference": 0.296, "mean_absolute_difference_as_percent_of_the_mean_size": 24.8, "mean_absolute_difference_in_changes_between_members_as_percent_of_their_mean_size": 24.1}, "HSE06, relaxed against r²SCAN": {"on_each_member's_sign": {"agree": 5, "disagree": 0}, "on_each_pair's_order": {"agree": 6, "disagree": 0, "too_close_to_tell": 4}, "mean_difference": 0.064, "mean_absolute_difference_as_percent_of_the_mean_size": 5.4, "mean_absolute_difference_in_changes_between_members_as_percent_of_their_mean_size": 6.3}}}, {"quantity": "the mean over sites of log10 of the rate per second of the lowest hop found at charge +1 (from H on metal to a hydroxyl), at 400 °C", "methods_and_checks": ["Plane-wave PAW DFT, in periodic amorphous cells of about 72 metal atoms that a learned potential quenched and r²SCAN relaxed. r²SCAN found the structures, and the hybrids are single points there. DD-PBE0 has 1/ε∞ of exact exchange, and HISS is a double range-separated hybrid. \"HSE06, relaxed\" is no single point, but has each structure converged again in HSE06. At each charge DFT relaxed starting structures about the site, and for a full shell that stayed there a learned potential proposed more. The lowest form at the site was taken, which needn't be the lowest in the cell. Where hops were searched, it then settled, step by step, into any lower minimum that it reaches with its electrons kept, either over less than 0.2 eV or, if that minimum is no hop away, by a way no higher than its lowest hop. Values are for the settled form unless they say otherwise. Only forms with the H on metal were searched, and a hydroxyl beside trapped electrons may lie lower. Further electrons count as the defect's if a metal within 4.2 Å of the H has a good share of them, so their trap may be a new bond beside it. Some starts at −1 moved metals or an O by 1 to 3 Å to make room for one, and how fast such a form arises is unknown. The learned potential followed up only the first round of those starts, and only where that gave a new or lower form. A hop moves an O or H by over 1.5 Å to another site, or changes what an H is bonded to. It keeps any trapped electrons at every minimum and saddle on its way, and in r²SCAN has a barrier back of at least 0.15 eV. Its barrier is r²SCAN's highest saddle over the start, with no zero-point energy or correction for images. Where it has several, those within 0.1 eV of that one were tested too, and some lower ones, as where its prefactor is large. Its rate adds the waiting time over any of them that lengthens the wait by a quarter or more in some method. An untested one may still be the slowest. A rate is along that one way, and counts no time in any minimum but the start. A hop's end may fall further. A single hop may be undone, so these aren't the activation energies of diffusion. A hop is a site's lowest of its sort in r²SCAN, even where the defect would sooner ionise. A site has no value where none of that sort was converged, and may have none where its search suggests a lower one, so those that have one needn't be typical. Nor has it one in a method in which the hop is shallow, with a filled level at its start or a counted saddle over the conduction edge or within 0.3 eV of it. Rates are from harmonic transition-state theory with quantum modes and no thermal expansion, times Skodje and Truhlar's tunnelling factor for a parabolic barrier. A prefactor is one saddle's rate divided by exp(−barrier/kT), so it includes the zero-point energy, which the barrier leaves out. Every method's rate has r²SCAN's prefactor, in which any other mode within 15 cm⁻¹ of zero counts as 15. Two sites of a cell that give the same values, as where they lead to one form, count once. The methods share their sites, so they can agree on a difference that is only the sites' scatter, and the margin is only about one standard error of a difference. Against the RPA at the same structures, 36 barriers of defects with H were on average 12% lower in r²SCAN, and 7 to 8% in HSE06 and DD-PBE0, while HISS's scattered by 12%. For 24 of bare vacancies, the root mean square difference was 5% in HSE06 and DD-PBE0, 10% in r²SCAN and 14% in HISS. Converged again in cells eight times as large, in r²SCAN at the lower cutoff, 61 barriers moved by 0.10 eV (root mean square; 12% of their mean), and most where the defect rearranges the film widely. Nine more had saddles whose filled level lay over r²SCAN's conduction edge or within 0.3 eV of it, and at least four of those ionised. Even with their electrons kept at the defect, the nine fell by 25% on average (17% in HSE06 at those structures), and two by over 75%. We found no measured barrier or rate that is known to be this defect's, so these values are unchecked. Models of films' anneals and transistors' drift that were built on like calculations have missed their tests against measurements."], "members": [{"member": "In:Ga:Zn = 1:0:1, cooled at 10 K/ps", "note": "Over 17 of 21 sites, with a standard error of about 0.52. In r²SCAN the defect would probably ionise first at 2 of them.", "r²SCAN": 5.1, "HSE06": 4.8, "DD-PBE0": 4.7, "HISS": 3.2, "HSE06, relaxed": 4.8}, {"member": "In:Ga:Zn = 5:1:6, cooled at 10 K/ps", "note": "Over 19 of 21 sites, with a standard error of about 0.51. In r²SCAN the defect would probably ionise first at 1 of them.", "r²SCAN": 6.0, "HSE06": 5.5, "DD-PBE0": 5.4, "HISS": 3.7, "HSE06, relaxed": 5.5}, {"member": "In:Ga:Zn = 2:1:3, cooled at 10 K/ps", "note": "Over 19 of 21 sites, with a standard error of about 0.56. In r²SCAN the defect would probably ionise first at 5 of them.", "r²SCAN": 4.5, "HSE06": 3.9, "DD-PBE0": 3.7, "HISS": 2.2, "HSE06, relaxed": 3.9}, {"member": "In:Ga:Zn = 1:1:2, cooled at 30 K/ps", "note": "Over 20 of 24 sites, with a standard error of about 0.57.", "r²SCAN": 5.2, "HSE06": 4.8, "DD-PBE0": 4.4, "HISS": 3.1, "HSE06, relaxed": 4.8}, {"member": "In:Ga:Zn = 0:1:1, cooled at 10 K/ps", "note": "Over 24 of 24 sites, with a standard error of about 0.38.", "r²SCAN": 3.8, "HSE06": 3.2, "DD-PBE0": 2.6, "HISS": 1.3, "HSE06, relaxed": 3.2}], "agreement": {"margin": 0.8, "all methods": {"on_each_member's_sign": {"agree": 5, "disagree": 0}, "on_each_pair's_order": {"agree": 4, "disagree": 0, "too_close_to_tell": 6}}, "HSE06 against r²SCAN": {"on_each_member's_sign": {"agree": 5, "disagree": 0}, "on_each_pair's_order": {"agree": 4, "disagree": 0, "too_close_to_tell": 6}, "mean_difference": -0.48, "mean_absolute_difference_as_percent_of_the_mean_size": 9.8, "mean_absolute_difference_in_changes_between_members_as_percent_of_their_mean_size": 15.7}, "DD-PBE0 against r²SCAN": {"on_each_member's_sign": {"agree": 5, "disagree": 0}, "on_each_pair's_order": {"agree": 4, "disagree": 0, "too_close_to_tell": 6}, "mean_difference": -0.76, "mean_absolute_difference_as_percent_of_the_mean_size": 15.4, "mean_absolute_difference_in_changes_between_members_as_percent_of_their_mean_size": 35.3}, "HISS against r²SCAN": {"on_each_member's_sign": {"agree": 5, "disagree": 0}, "on_each_pair's_order": {"agree": 4, "disagree": 0, "too_close_to_tell": 6}, "mean_difference": -2.22, "mean_absolute_difference_as_percent_of_the_mean_size": 45.1, "mean_absolute_difference_in_changes_between_members_as_percent_of_their_mean_size": 27.5}, "HSE06, relaxed against r²SCAN": {"on_each_member's_sign": {"agree": 5, "disagree": 0}, "on_each_pair's_order": {"agree": 4, "disagree": 0, "too_close_to_tell": 6}, "mean_difference": -0.48, "mean_absolute_difference_as_percent_of_the_mean_size": 9.8, "mean_absolute_difference_in_changes_between_members_as_percent_of_their_mean_size": 15.7}}}, {"quantity": "the mean over sites of the barrier of the lowest hop found at charge +1 (H moves among the metals), in eV", "methods_and_checks": ["Plane-wave PAW DFT, in periodic amorphous cells of about 72 metal atoms that a learned potential quenched and r²SCAN relaxed. r²SCAN found the structures, and the hybrids are single points there. DD-PBE0 has 1/ε∞ of exact exchange, and HISS is a double range-separated hybrid. \"HSE06, relaxed\" is no single point, but has each structure converged again in HSE06. At each charge DFT relaxed starting structures about the site, and for a full shell that stayed there a learned potential proposed more. The lowest form at the site was taken, which needn't be the lowest in the cell. Where hops were searched, it then settled, step by step, into any lower minimum that it reaches with its electrons kept, either over less than 0.2 eV or, if that minimum is no hop away, by a way no higher than its lowest hop. Values are for the settled form unless they say otherwise. Only forms with the H on metal were searched, and a hydroxyl beside trapped electrons may lie lower. Further electrons count as the defect's if a metal within 4.2 Å of the H has a good share of them, so their trap may be a new bond beside it. Some starts at −1 moved metals or an O by 1 to 3 Å to make room for one, and how fast such a form arises is unknown. The learned potential followed up only the first round of those starts, and only where that gave a new or lower form. A hop moves an O or H by over 1.5 Å to another site, or changes what an H is bonded to. It keeps any trapped electrons at every minimum and saddle on its way, and in r²SCAN has a barrier back of at least 0.15 eV. Its barrier is r²SCAN's highest saddle over the start, with no zero-point energy or correction for images. Where it has several, those within 0.1 eV of that one were tested too, and some lower ones, as where its prefactor is large. Its rate adds the waiting time over any of them that lengthens the wait by a quarter or more in some method. An untested one may still be the slowest. A rate is along that one way, and counts no time in any minimum but the start. A hop's end may fall further. A single hop may be undone, so these aren't the activation energies of diffusion. A hop is a site's lowest of its sort in r²SCAN, even where the defect would sooner ionise. A site has no value where none of that sort was converged, and may have none where its search suggests a lower one, so those that have one needn't be typical. Nor has it one in a method in which the hop is shallow, with a filled level at its start or a counted saddle over the conduction edge or within 0.3 eV of it. Two sites of a cell that give the same values, as where they lead to one form, count once. The methods share their sites, so they can agree on a difference that is only the sites' scatter, and the margin is only about one standard error of a difference. Against the RPA at the same structures, 36 barriers of defects with H were on average 12% lower in r²SCAN, and 7 to 8% in HSE06 and DD-PBE0, while HISS's scattered by 12%. For 24 of bare vacancies, the root mean square difference was 5% in HSE06 and DD-PBE0, 10% in r²SCAN and 14% in HISS. Converged again in cells eight times as large, in r²SCAN at the lower cutoff, 61 barriers moved by 0.10 eV (root mean square; 12% of their mean), and most where the defect rearranges the film widely. Nine more had saddles whose filled level lay over r²SCAN's conduction edge or within 0.3 eV of it, and at least four of those ionised. Even with their electrons kept at the defect, the nine fell by 25% on average (17% in HSE06 at those structures), and two by over 75%. We found no measured barrier or rate that is known to be this defect's, so these values are unchecked. Models of films' anneals and transistors' drift that were built on like calculations have missed their tests against measurements."], "members": [{"member": "In:Ga:Zn = 1:0:1, cooled at 10 K/ps", "note": "Over 9 of 21 sites, with a standard error of about 0.17. In r²SCAN the defect would probably ionise first at 1 of them.", "r²SCAN": 1.37, "HSE06": 1.39, "DD-PBE0": 1.39, "HISS": 1.47, "HSE06, relaxed": 1.39}, {"member": "In:Ga:Zn = 5:1:6, cooled at 10 K/ps", "note": "Over 14 of 21 sites, with a standard error of about 0.12. In r²SCAN the defect would probably ionise first at 1 of them.", "r²SCAN": 1.35, "HSE06": 1.37, "DD-PBE0": 1.37, "HISS": 1.42, "HSE06, relaxed": 1.37}, {"member": "In:Ga:Zn = 2:1:3, cooled at 10 K/ps", "note": "Over 18 of 21 sites, with a standard error of about 0.19. In r²SCAN the defect would probably ionise first at 5 of them.", "r²SCAN": 1.69, "HSE06": 1.75, "DD-PBE0": 1.76, "HISS": 1.89, "HSE06, relaxed": 1.75}, {"member": "In:Ga:Zn = 1:1:2, cooled at 30 K/ps", "note": "Over 14 of 24 sites, with a standard error of about 0.22.", "r²SCAN": 1.59, "HSE06": 1.65, "DD-PBE0": 1.66, "HISS": 1.74, "HSE06, relaxed": 1.65}, {"member": "In:Ga:Zn = 0:1:1, cooled at 10 K/ps", "note": "Over 22 of 24 sites, with a standard error of about 0.18.", "r²SCAN": 1.86, "HSE06": 1.92, "DD-PBE0": 1.95, "HISS": 2.05, "HSE06, relaxed": 1.92}], "agreement": {"margin": 0.31, "all methods": {"on_each_member's_sign": {"agree": 5, "disagree": 0}, "on_each_pair's_order": {"agree": 4, "disagree": 0, "too_close_to_tell": 6}}, "HSE06 against r²SCAN": {"on_each_member's_sign": {"agree": 5, "disagree": 0}, "on_each_pair's_order": {"agree": 4, "disagree": 0, "too_close_to_tell": 6}, "mean_difference": 0.044, "mean_absolute_difference_as_percent_of_the_mean_size": 2.8, "mean_absolute_difference_in_changes_between_members_as_percent_of_their_mean_size": null}, "DD-PBE0 against r²SCAN": {"on_each_member's_sign": {"agree": 5, "disagree": 0}, "on_each_pair's_order": {"agree": 4, "disagree": 0, "too_close_to_tell": 6}, "mean_difference": 0.054, "mean_absolute_difference_as_percent_of_the_mean_size": 3.4, "mean_absolute_difference_in_changes_between_members_as_percent_of_their_mean_size": null}, "HISS against r²SCAN": {"on_each_member's_sign": {"agree": 5, "disagree": 0}, "on_each_pair's_order": {"agree": 4, "disagree": 0, "too_close_to_tell": 6}, "mean_difference": 0.142, "mean_absolute_difference_as_percent_of_the_mean_size": 9.0, "mean_absolute_difference_in_changes_between_members_as_percent_of_their_mean_size": null}, "HSE06, relaxed against r²SCAN": {"on_each_member's_sign": {"agree": 5, "disagree": 0}, "on_each_pair's_order": {"agree": 4, "disagree": 0, "too_close_to_tell": 6}, "mean_difference": 0.044, "mean_absolute_difference_as_percent_of_the_mean_size": 2.8, "mean_absolute_difference_in_changes_between_members_as_percent_of_their_mean_size": null}}}, {"quantity": "the mean over sites of log10 of the rate per second of the lowest hop found at charge +1 (H moves among the metals), at 400 °C", "methods_and_checks": ["Plane-wave PAW DFT, in periodic amorphous cells of about 72 metal atoms that a learned potential quenched and r²SCAN relaxed. r²SCAN found the structures, and the hybrids are single points there. DD-PBE0 has 1/ε∞ of exact exchange, and HISS is a double range-separated hybrid. \"HSE06, relaxed\" is no single point, but has each structure converged again in HSE06. At each charge DFT relaxed starting structures about the site, and for a full shell that stayed there a learned potential proposed more. The lowest form at the site was taken, which needn't be the lowest in the cell. Where hops were searched, it then settled, step by step, into any lower minimum that it reaches with its electrons kept, either over less than 0.2 eV or, if that minimum is no hop away, by a way no higher than its lowest hop. Values are for the settled form unless they say otherwise. Only forms with the H on metal were searched, and a hydroxyl beside trapped electrons may lie lower. Further electrons count as the defect's if a metal within 4.2 Å of the H has a good share of them, so their trap may be a new bond beside it. Some starts at −1 moved metals or an O by 1 to 3 Å to make room for one, and how fast such a form arises is unknown. The learned potential followed up only the first round of those starts, and only where that gave a new or lower form. A hop moves an O or H by over 1.5 Å to another site, or changes what an H is bonded to. It keeps any trapped electrons at every minimum and saddle on its way, and in r²SCAN has a barrier back of at least 0.15 eV. Its barrier is r²SCAN's highest saddle over the start, with no zero-point energy or correction for images. Where it has several, those within 0.1 eV of that one were tested too, and some lower ones, as where its prefactor is large. Its rate adds the waiting time over any of them that lengthens the wait by a quarter or more in some method. An untested one may still be the slowest. A rate is along that one way, and counts no time in any minimum but the start. A hop's end may fall further. A single hop may be undone, so these aren't the activation energies of diffusion. A hop is a site's lowest of its sort in r²SCAN, even where the defect would sooner ionise. A site has no value where none of that sort was converged, and may have none where its search suggests a lower one, so those that have one needn't be typical. Nor has it one in a method in which the hop is shallow, with a filled level at its start or a counted saddle over the conduction edge or within 0.3 eV of it. Rates are from harmonic transition-state theory with quantum modes and no thermal expansion, times Skodje and Truhlar's tunnelling factor for a parabolic barrier. A prefactor is one saddle's rate divided by exp(−barrier/kT), so it includes the zero-point energy, which the barrier leaves out. Every method's rate has r²SCAN's prefactor, in which any other mode within 15 cm⁻¹ of zero counts as 15. Two sites of a cell that give the same values, as where they lead to one form, count once. The methods share their sites, so they can agree on a difference that is only the sites' scatter, and the margin is only about one standard error of a difference. Against the RPA at the same structures, 36 barriers of defects with H were on average 12% lower in r²SCAN, and 7 to 8% in HSE06 and DD-PBE0, while HISS's scattered by 12%. For 24 of bare vacancies, the root mean square difference was 5% in HSE06 and DD-PBE0, 10% in r²SCAN and 14% in HISS. Converged again in cells eight times as large, in r²SCAN at the lower cutoff, 61 barriers moved by 0.10 eV (root mean square; 12% of their mean), and most where the defect rearranges the film widely. Nine more had saddles whose filled level lay over r²SCAN's conduction edge or within 0.3 eV of it, and at least four of those ionised. Even with their electrons kept at the defect, the nine fell by 25% on average (17% in HSE06 at those structures), and two by over 75%. We found no measured barrier or rate that is known to be this defect's, so these values are unchecked. Models of films' anneals and transistors' drift that were built on like calculations have missed their tests against measurements."], "members": [{"member": "In:Ga:Zn = 1:0:1, cooled at 10 K/ps", "note": "Over 9 of 21 sites, with a standard error of about 1.17. In r²SCAN the defect would probably ionise first at 1 of them.", "r²SCAN": 3.2, "HSE06": 3.0, "DD-PBE0": 3.0, "HISS": 2.4, "HSE06, relaxed": 3.1}, {"member": "In:Ga:Zn = 5:1:6, cooled at 10 K/ps", "note": "Over 14 of 21 sites, with a standard error of about 0.96. In r²SCAN the defect would probably ionise first at 1 of them.", "r²SCAN": 2.7, "HSE06": 2.6, "DD-PBE0": 2.6, "HISS": 2.3, "HSE06, relaxed": 2.6}, {"member": "In:Ga:Zn = 2:1:3, cooled at 10 K/ps", "note": "Over 18 of 21 sites, with a standard error of about 1.38. In r²SCAN the defect would probably ionise first at 5 of them.", "r²SCAN": 0.6, "HSE06": 0.1, "DD-PBE0": 0.1, "HISS": -0.9, "HSE06, relaxed": 0.2}, {"member": "In:Ga:Zn = 1:1:2, cooled at 30 K/ps", "note": "Over 14 of 24 sites, with a standard error of about 1.58.", "r²SCAN": 1.3, "HSE06": 0.9, "DD-PBE0": 0.8, "HISS": 0.2, "HSE06, relaxed": 0.9}, {"member": "In:Ga:Zn = 0:1:1, cooled at 10 K/ps", "note": "Over 21 of 24 sites, with a standard error of about 1.22.", "r²SCAN": -0.3, "HSE06": -0.7, "DD-PBE0": -0.8, "HISS": -1.5, "HSE06, relaxed": -0.7}], "agreement": {"margin": 2.23, "all methods": {"on_each_member's_sign": {"agree": 2, "disagree": 0, "too_close_to_tell": 3}, "on_each_pair's_order": {"agree": 3, "disagree": 0, "too_close_to_tell": 7}}, "HSE06 against r²SCAN": {"on_each_member's_sign": {"agree": 2, "disagree": 0, "too_close_to_tell": 3}, "on_each_pair's_order": {"agree": 3, "disagree": 0, "too_close_to_tell": 7}, "mean_difference": -0.32, "mean_absolute_difference_as_percent_of_the_mean_size": null, "mean_absolute_difference_in_changes_between_members_as_percent_of_their_mean_size": null}, "DD-PBE0 against r²SCAN": {"on_each_member's_sign": {"agree": 2, "disagree": 0, "too_close_to_tell": 3}, "on_each_pair's_order": {"agree": 3, "disagree": 0, "too_close_to_tell": 7}, "mean_difference": -0.36, "mean_absolute_difference_as_percent_of_the_mean_size": null, "mean_absolute_difference_in_changes_between_members_as_percent_of_their_mean_size": null}, "HISS against r²SCAN": {"on_each_member's_sign": {"agree": 2, "disagree": 0, "too_close_to_tell": 3}, "on_each_pair's_order": {"agree": 3, "disagree": 0, "too_close_to_tell": 7}, "mean_difference": -1.0, "mean_absolute_difference_as_percent_of_the_mean_size": null, "mean_absolute_difference_in_changes_between_members_as_percent_of_their_mean_size": null}, "HSE06, relaxed against r²SCAN": {"on_each_member's_sign": {"agree": 2, "disagree": 0, "too_close_to_tell": 3}, "on_each_pair's_order": {"agree": 3, "disagree": 0, "too_close_to_tell": 7}, "mean_difference": -0.28, "mean_absolute_difference_as_percent_of_the_mean_size": null, "mean_absolute_difference_in_changes_between_members_as_percent_of_their_mean_size": null}}}]}